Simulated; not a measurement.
{"fragment": "cyclo[CH2CH2CH2CH2CH2CH2CHCH]", "formula": "C8H14", "face": "Rh(211)", "about": "Part of a network of reactions for the thermal atomic layer deposition of Rh on itself. The slab was cut from the crystal at rev-vdW-DF2's lattice (a = 3.811 Å), and is 8.4 Å thick, with its lowest 50% of atoms held. It has (111) terraces three atoms wide, between (100) steps. In rev-vdW-DF2's tests of this slab with Cl, CO and an adatom, a finer k-mesh than the energies' moved an energy of adsorption by up to 0.02 eV (1.3%), a wider cell (where the site was the same) by 0.006 eV (0.4%), and more held layers by 0.03 eV (1.7%), where the percentages are of those energies' mean size. The clean slab has no moment in rev-vdW-DF2, but r²SCAN+rVV10 has a magnetic state that is 2 meV an atom lower, which isn't used.", "method": "Plane-wave PAW DFT. rev-vdW-DF2 made the structures and vibrations, from starts that learned potentials proposed, and r²SCAN+rVV10, optB88-vdW and RPBE are single points on those structures. optB88-vdW is close kin to rev-vdW-DF2, so their agreement shows little, and RPBE has no dispersion, so it binds large fragments too weakly. A star marks what is adsorbed. Each fragment is alone in its cell on a clean face, where a film that grows is crowded and rough. Energies are electronic, with no zero-point energy unless they say so. The slab is Rh72, with its lowest 36 atoms held, in a cell of 1.07 nm² by 27.5 Å, with a dipole correction. Its k-mesh is 2×2 shifted for structures and 3×3 for energies, which are extrapolated from a Gaussian smearing of 0.2 eV. Each energy had a search for lower electronic states. rev-vdW-DF2's also tested for a magnet, and the other methods have spin only where it found one. Free molecules and solids were relaxed in rev-vdW-DF2 too, in cells and meshes of their own, and each method has one cutoff for them and the slab. Atoms count as bonded within 1.22 times the sum of their covalent radii plus 0.1 Å, and hollows of different stacking aren't told apart. Wavenumbers are with the slab held still, so by the reduced mass the stretch of a bond to one of its atoms is too low, by up to about half where that atom is much the lighter.", "search": "The learned potential PET-MAD relaxed 112 starts, which were made by docking it at random sites. It then tried 96 changes to the lowest. Another learned potential relaxed 144 more starts. DFT relaxed 5 of the proposed structures.", "known_errors": ["Against 9 binding energies of H, O and small molecules on Ru, Rh and Ir, derived from measurements, the mean absolute error was 0.33 eV (29% of the mean size) in rev-vdW-DF2, 0.49 (43%) in r²SCAN+rVV10, 0.33 (29%) in optB88-vdW and 0.29 (25%) in RPBE. In rev-vdW-DF2, all of them were too strong. RPBE's error is mostly that of NH₃ and two alkanes, which it binds too weakly or not at all. In rev-vdW-DF2, 7 differences between them of over 0.2 eV (0.61 on average) were 25% off, and 100% had the right sign. So rev-vdW-DF2 missed our pass mark (0.2 eV and 25%, with differences under 50% off and 85% right in sign). Trends between faces are barely tested. No measured case had a halogen, a precursor or a large ligand, or was on Mo or a compound.", "A random 75 early fragments were searched again, about three times as hard and from another seed. In rev-vdW-DF2 that found a state over 0.1 eV lower (3% of a mean formation energy) in 6 of them, by at most 0.8 eV. The larger ones among them had had about 50 to 65 starts on PET-MAD, where later ones have 112."], "first_starts_that_became_something_else_on_PET-MAD": {"cyclo[CCH2CH2CH2CH2CH2CH2CH]* + H*": 1}, "adsorption_energy_eV": {"reaction": "cyclo[CH2CH2CH2CH2CH2CH2CHCH](g) → cyclo[CH2CH2CH2CH2CH2CH2CHCH]*", "rev-vdW-DF2": -2.08, "r²SCAN+rVV10": -2.44, "optB88-vdW": -2.1, "RPBE": -0.79, "range": "1.65 eV, 89% of their mean size (0.36 eV without RPBE)", "signs": "agree"}, "formation_energy_eV": {"reaction": "8 CH4(g) → cyclo[CH2CH2CH2CH2CH2CH2CHCH]* + 9 H2(g)", "rev-vdW-DF2": 4.78, "r²SCAN+rVV10": 5.29, "optB88-vdW": 4.72, "RPBE": 7.27, "range": "2.55 eV, 46% of their mean size (0.57 eV without RPBE)", "signs": "agree"}, "desorption": {"about": "Whole, by detailed balance with an ideal gas, assuming that every collision sticks with no barrier, on 15 sites a nm². It may react sooner. The adsorbate's atoms vibrate harmonically on a rigid slab, with imaginary modes and those under 50 cm⁻¹ raised to that, which understates the entropy of what is loosely bound.", "°C": [200, 300, 400], "rev-vdW-DF2_zero_point_change_on_adsorbing_eV": -0.02, "free_energy_of_adsorption_at_10_Pa_eV": {"rev-vdW-DF2": [-0.74, -0.46, -0.18], "r²SCAN+rVV10": [-1.1, -0.82, -0.55], "optB88-vdW": [-0.76, -0.48, -0.2], "RPBE": [0.55, 0.83, 1.11]}, "log10_rate_constant_per_s": {"rev-vdW-DF2": [-4.0, -0.2, 2.4], "r²SCAN+rVV10": [-7.8, -3.4, -0.3], "optB88-vdW": [-4.2, -0.4, 2.3], "RPBE": [9.8, 11.1, 12.1], "range": [17.6, 14.5, 12.4], "range_without_RPBE": [3.8, 3.2, 2.7]}}, "in_rev-vdW-DF2": {"bonded": "C to 1 Rh (×2)", "bonds_to_the_slab_Å": {"C1–Rh(s)": [2.19], "C3–Rh(s)": [2.12]}, "own_bonds_Å": {"C1–C3": 1.43, "C3–C5": 1.5, "C5–C8": 1.54, "C8–C11": 1.53, "C11–C14": 1.54, "C14–C17": 1.54, "C1–C20": 1.51, "C17–C20": 1.54}, "bader_charge_e": -0.02, "bader_charges_e": {"C1": -0.11, "C3": -0.09, "C5": 0.02, "C8": 0.05, "C11": 0.04, "C14": 0.04, "C17": 0.05, "C20": 0.04}, "work_function_eV": {"clean": 5.15, "with_it": 4.29}, "d_band_centre_of_the_bonded_atoms_when_clean_eV": -1.59, "largest_move_of_a_slab_atom_Å": 0.07, "wavenumbers_cm-1": "26 39 58 101 138 146 181 223 252 293 347 401 448 494 512 574 722 751 788 812 842 853 877 923 958 964 970 994 1045 1069 1098 1112 1153 1183 1200 1216 1241 1261 1275 1297 1316 1323 1332 1341 1346 1384 1416 1427 1428 1433 1442 1444 2558 2869 2906 2908 2916 2927 2931 2943 2953 2956 2962 2971 2977 3002", "poses_and_their_eV_above_it_on_the_structures_mesh": [["C to 1 Rh (×2)", 0.0], ["C to 1 Rh; C to 2 Rh; H to 1 Rh", 0.03]], "structure_Å": "C1 0.00 0.00 2.02; H2 0.42 -1.00 2.25; C3 -1.41 0.12 2.14; H4 -1.99 -0.78 2.39; C5 -2.07 1.41 2.56; H6 -1.46 2.28 2.24; H7 -3.09 1.52 2.08; C8 -2.32 1.48 4.08; H9 -3.11 0.76 4.35; H10 -2.70 2.49 4.32; C11 -1.06 1.19 4.91; H12 -0.80 0.12 4.81; H13 -1.34 1.32 5.97; C14 0.17 2.06 4.59; H15 -0.14 3.00 4.10; H16 0.64 2.37 5.55; C17 1.28 1.39 3.76; H18 1.56 0.43 4.24; H19 2.17 2.03 3.79; C20 0.97 1.14 2.27; H21 0.60 2.07 1.81; H22 1.91 0.91 1.75; Rh(s) -0.98 0.06 0.07"}, "run_times": ["a search for a fragment's poses with the learned potential PET-MAD (94 atoms): 914 s on 16 vCPUs (Intel Xeon).", "relaxations with a learned potential, and not DFT (94 atoms): 28 s on one shared H100.", "rev-vdW-DF2 relaxation of a slab, 6 runs (72 to 94 atoms): 34 to 425 s each on 16 vCPUs (AMD EPYC, Intel Xeon).", "rev-vdW-DF2 single point on a slab, with a search for lower electronic states, 3 runs (72 to 94 atoms): 21 to 533 s each on 16 vCPUs (AMD EPYC).", "r²SCAN+rVV10 single point on a slab, with a search for lower electronic states, 2 runs (72 to 94 atoms): 139 to 346 s each on 16 vCPUs (AMD EPYC).", "optB88-vdW single point on a slab, with a search for lower electronic states, 2 runs (72 to 94 atoms): 38 to 71 s each on 16 vCPUs (AMD EPYC).", "RPBE single point on a slab, with a search for lower electronic states, 2 runs (72 to 94 atoms): 29 to 49 s each on 16 vCPUs (AMD EPYC).", "rev-vdW-DF2 force constants of an adsorbate by finite differences in the DFT code, 4 runs (94 atoms): 829 to 1,297 s each on 16 vCPUs (AMD EPYC, Intel Xeon)."]}